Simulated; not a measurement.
{"formula": "Sm3Ir2Si2", "space_group": "Cmcm", "property": "pair of antisites", "of": {"defect": "Ir and Si on each other's sites", "charge": 0}, "method": {"name": "r²SCAN supercell, relaxed in a fixed cell", "program": "our DFT code", "known_error": "It wasn't checked against measurement; in our tests larger cells changed it by up to 0.52 eV, and may change it by more where the two atoms aren't neighbours or leave their sites."}, "notes": ["Two nearby atoms of unlike elements, from among Ir, Si and Sm, were exchanged in a supercell of 70 atoms that repeats every 10.6 Å, and all atoms were relaxed in the fixed cell.", "An element's sites are numbered in the order in which the structure lists them.", "The values leave out spin–orbit coupling.", "The remaining notes are on the crystal's structure and ground state.", "Sm is calculated as trivalent, with its 4f electrons held in the core, so their moment and levels are left out. Its PAW file is pslibrary's, regenerated with an added f projector that was set by agreement with VASP.", "The ground state's values with spin–orbit coupling are our DFT code's without it, plus the changes that VASP finds in r²SCAN, since our DFT code can't add it with our PAW files that hold 4f electrons in the core."], "structure": {"cell": {"a": 4.12, "b": 10.602, "c": 13.329}, "sites": [["Sm", "4c", 0, 0.02, 0.25], ["Sm", "8f", 0, 0.271, 0.6044], ["Ir", "4a", 0, 0, 0], ["Ir", "4c", 0, 0.3187, 0.25], ["Si", "8f", 0, 0.4408, 0.0879]], "relaxed_in": "r²SCAN", "starting_structure": "a measured one from the Crystallography Open Database"}, "values": {"energy_to_exchange_two_nearby_atoms_eV": 1.39}, "ground_state": {"method": "r²SCAN", "program": "our DFT code", "energy_above_hull_meV_per_atom": 0, "magnetic_order_without_4f_moments": "none"}, "notes_on_the_results": {"notes": ["The cheapest pair that stays exchanged is Ir2–Si (2.52 Å), whose exchange takes 1.39 eV.", "The mean distance to the atoms that were nearest to each site goes from 2.52 to 2.47 Å with Si on Ir2's site (1 Ir and 1 Si, which end at 2.39 to 2.55 Å) and from 2.52 to 2.62 Å with Ir on Si's site (2 Ir and 2 Si, which end at 2.39 to 2.79 Å).", "A learned potential (PET-OMat) gave DFT its first guesses, and found no other low minimum by pushing the atoms around this pair, leaving aside any in which it goes back. Also relaxed: Ir1–Si (2.45 Å), 0.93 eV higher; Si–Sm2 (3.13 Å), 3.17 eV higher; Si–Sm2 (5.11 Å), 3.79 eV higher; Si–Sm2 (5.18 Å), 4.30 eV higher; Si–Sm2 (4.80 Å), 4.35 eV higher; Si–Sm2 (5.13 Å), 4.36 eV higher; Ir2–Sm2 (4.76 Å), 4.93 eV higher; Ir2–Sm2 (4.75 Å), 5.11 eV higher. Part of that comparison is only on the relaxation's coarser k-points. Ir2–Sm1 (2.97 Å), Ir2–Sm2 (2.99 Å) and Si–Sm2 (3.06 Å) don't count, since on relaxing one of the two atoms goes back to its own site. Further pairs were relaxed only with that potential, which puts Si–Sm1 (3.10 Å), Ir1–Sm2 (3.19 Å), Ir1–Sm2 (3.48 Å) and 2 more higher, though it can misrank them."]}, "run_times": {"this_property": ["The learned potential PET-OMat, relaxations of a supercell with an antisite pair, 2 runs (70 atoms): 34 s (6 defect positions) and 37 s (11 defect positions) on 16 vCPUs.", "Our DFT code, r²SCAN relaxation in a fixed cell, 15 runs (70 atoms, 18 k-points): from 46 s (5 steps) to 10 min (16 steps) on 16 vCPUs, summing to 49 min.", "Our DFT code, r²SCAN single point, 27 runs: from 35 s (14 atoms, 600 k-points) to 23 min (70 atoms, 18 k-points, spin-polarised) on 16 vCPUs, summing to 2.7 h.", "Our DFT code, r²SCAN single point (14 atoms, 90 k-points): 41 s on 4 vCPUs (Intel Xeon).", "Together these used 56 vCPU-hours.", "Its runs, timed or not, include those on the perfect crystal."]}}